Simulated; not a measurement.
{"formula": "BaSrCa", "space_group": "Fmm2", "property": "plasma frequency and Fermi velocity", "method": {"name": "r²SCAN", "program": "The DFT code and BoltzTraP2 26.3.1", "known_error": "In our tests on 28 metals, its plasma frequencies missed the measured ones by 13% in the median and were mostly too high, most of all in the magnets Fe and FeSn, at 1.7 and 2.6 times the measured."}, "notes": ["BoltzTraP2 interpolated the bands from 2522 irreducible k-points. The sums over the Fermi surface are at 300 K, without spin–orbit coupling, averaged over magnetic domains. The plasma frequency is Drude's, unscreened. All electrons are taken to have one mean free path λ, which isn't calculated. Correlations that make electrons heavier are left out.", "These are the figures of the magnetic order that is given, and can change much with that order."], "caution": "The crystal's structure or ground state is in some doubt; see the notes after the results.", "values": {"plasma_frequency_eV": 1.91, "rms_fermi_velocity_1e5_m_per_s": 2.43, "resistivity_times_mean_free_path_1e-16_ohm_m2": 37.1, "lowest_plasma_frequency_eV": 1.39, "highest_plasma_frequency_eV": 2.13, "resistivity_times_mean_free_path_along_best_axis_1e-16_ohm_m2": 31.5, "resistivity_times_mean_free_path_along_worst_axis_1e-16_ohm_m2": 57.8}, "structure": {"cell": {"a": 6.017, "b": 6.072, "c": 18.249}, "sites": [["Ba", "4a", 0, 0, 0], ["Sr", "4a", 0, 0, 0.3175], ["Ca", "4a", 0, 0, 0.6637]], "relaxed_in": "r²SCAN", "starting_structure": "a calculated one from the Alexandria database"}, "ground_state": {"method": "r²SCAN", "program": "dft", "energy_above_hull_meV_per_atom": 26, "magnetic_order": "antiferromagnetic"}, "notes_on_the_results": {"notes": ["The plasma frequency is 2.13 eV along b, 2.12 along a and 1.39 along c, with a root mean square of 1.91. On their own k-mesh, these sums have 1.32 states per eV and atom at the Fermi level.", "The resistivity times λ is 31.5 × 10⁻¹⁶ Ω m² along b, 31.5 along a and 57.8 along c, with a harmonic mean of 37.1.", "The remaining notes are on the crystal's structure and ground state.", "The crystal's relaxation moved far from the starting structure.", "The crystal's structure is within 0.1 Å of space group I4mm.", "Only some starts reach its moments, and DFT often gives such a metal moments that the real one lacks, so this one's may not be real.", "In its magnetic order, a distortion strains the crystal by up to 0.5%, which is averaged out in the structure that is given."]}, "run_times": {"this_property": ["r²SCAN single point with band energies, 8 runs (6 atoms, 300 k-points, spin-polarised): from 66 s (bands at 320 k-points) to 4.1 min (bands at 1,261 k-points) on 16 vCPUs, summing to 18 min.", "BoltzTraP2, band interpolation and Boltzmann transport, 4 runs (6 atoms, 10 bands): from 3 s (110 irreducible k-points) to 24 s (2,522 irreducible k-points) on 4 vCPUs (Intel Xeon), summing to 35 s.", "Together these used 4.8 vCPU-hours."]}}